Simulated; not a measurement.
{"formula": "BaSn2Sb2", "space_group": "R-3m", "property": "Bader charges", "method": {"name": "r²SCAN+rVV10, with Bader's analysis of the density", "program": "our DFT code", "known_error": "In our tests on over 100 crystals, our DFT code's and VASP's mean charges of an element differed by 0.01 e in the median, and by about 0.3 e at most, in perchlorates, where our DFT code's match a calculation with all the electrons."}, "notes": ["A Bader charge is not an oxidation state: in a salt it's usually smaller, and in an alloy it also counts how the atoms share the space.", "Our own script averages the atoms' charges, and gives any maximum of the density on a bond between two like atoms of a non-metal or metalloid to those atoms.", "Electrons between the atoms, as in an electride, count as an atom's unless the density has a maximum there.", "The values leave out spin–orbit coupling."], "caution": "The crystal's structure or ground state is in some doubt; see the notes after the results.", "structure": {"cell": {"a": 4.543, "c": 28.49}, "sites": [["Ba", "3a", 0, 0, 0], ["Sn", "6c", 0, 0, 0.204], ["Sb", "6c", 0, 0, 0.4131]], "relaxed_in": "r²SCAN+rVV10", "starting_structure": "a calculated one from the Alexandria database"}, "values": {"mean_charges_e": {"Ba": 1.26, "Sn": 0.33, "Sb": -0.95}, "mean_basin_volumes_Å3": {"Ba": 29.6, "Sn": 28.8, "Sb": 41.3}}, "ground_state": {"method": "r²SCAN+rVV10", "program": "our DFT code", "energy_above_hull_meV_per_atom": 2, "magnetic_order": "none"}, "notes_on_the_results": {"notes": ["The remaining notes are on the crystal's structure and ground state.", "The ground state's bands, in r²SCAN+rVV10, touch or overlap only slightly, and that functional can close a real gap."]}, "run_times": {"this_property": ["Our DFT code, r²SCAN+rVV10 single point with Bader charges (5 atoms, 578 k-points): 19 s on 4 vCPUs (AMD EPYC)."]}}